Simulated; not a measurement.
{"property": "cleavage", "host": "Zr", "host_structure": "hcp", "plane": "(1 0 -1 1)", "series": ["The cleavage of hcp Zr", "The cleavage of hcp crystals on (1 0 -1 1)"], "definition": "The work of separation is the energy to part the crystal at a cut, per unit area, and so is the sum of the two new faces' energies. The rigid one moves the two sides apart with no atom relaxed, and the traction is its slope with the opening. The cut is the one with the lowest relaxed work that was found in the plane's own cell, and the lowest work also counts any wider cell that was searched. Griffith's toughness is the stress intensity at which a sharp mode-I crack on this plane releases the lowest work, by anisotropic elasticity in plane strain. It is given as a range over the directions of the crack's front. It leaves out lattice trapping and plastic flow, so a ductile metal's real toughness is far higher. The z axis is the plane's normal, so a slab's upper face is (1 0 -1 1).", "method": "r²SCAN in VASP 6.6.1 (a patched build), on 14 atoms that are 17.3 Å thick, in a cell of 3.25 × 6.09 Å at 75°, with about 12.5 Å of vacuum once they're apart. The learned potential PET-MAD ranked 3 cuts of the plane's own cell, and searched the lowest for other forms, in 66 relaxations from shakes and bursts of heat. It searched 2 doubled cells and the 2×2 one likewise, for reconstructions and stepped cuts, in 409 more. r²SCAN then relaxed the starts that are listed, and every value and structure here is DFT's. No atom was added or removed, and a reconstruction of a longer period would be missed. Proposed forms in which a layer peels off, or a whole dense plane of a clean face slides onto other sites, were left out, since in a metastable crystal they begin another phase. The slab's middle, with 2 of its atoms, was held as in the crystal. The rest was relaxed on 63 k-points, and the energy is on 175 k-points, with Methfessel–Paxton smearing of 0.16 eV and, where its faces differ, a dipole correction. A relaxation had that only if the slab has a gap and its two vacuum levels differ by over 1 eV. The closed cell has the same points in the plane, and its cut was opened by lengthening its third vector, with fewer points along that as it opens, which can move the curve's tail by up to 3% of the work. All values are from plane waves to 600 eV and the PAW dataset Zr_sv_GW. Stresses were corrected for the basis's Pulay stress. Moments, parallel on each face, were tried on any d elements among the atoms that lose bonds. A magnetic state is given if it's over 4 meV lower, so where moments are just setting in, a traction can be too high by a few per cent of the peak. PBEsol, RPBE and r²SCAN+rVV10 repeated the key energies, and the traction at r²SCAN's peak, as single points on its structures, strained to their own lattices, but for r²SCAN+rVV10, which is on r²SCAN's. The other functionals had the starting moments of r²SCAN's magnetic states, and tried no others. Bader's charges aren't given, since this crystal's density seems to have maxima between its atoms, each of which critic2 gives to one neighbour by chance. Neighbours are listed out to 3.89 Å, or to 1.22 times the nearest one's distance if that is more, and gaps are those on the k-mesh. There is no spin–orbit coupling, zero-point motion or temperature.", "known_errors": "The main method missed its check against published measurements, most of them taken from abstracts or at second hand: Griffith's toughness was off by 64% (1.3 MPa√m) at the median of 12 measured planes of metallic crystals, and too low in 9, as plastic flow adds to the real one, and the order was right in 60% of the pairs whose measurements differ by over 30%. The plane of lowest toughness was one that is seen to cleave most readily in 36 of 47 crystals. In a sample of planes, a finer k-mesh or a thicker slab moved the work by under 1%, but by 3% where a face reconstructs deeply. Single points in a second code, our DFT code, on the same structures gave most works within 2%, and all within about 4%. With dispersion a slab still attracts its images: twice the vacuum raised such functionals' works by up to 0.013 J/m², which is 3% of a layered crystal's. A harder search of the wider cells was then added wherever a wider form competes, except in metallic elements, but such a plane may have a still lower one. The traction is that of the cut of the lowest rigid work, and on the learned potential another cut's peak is over 10% lower in 4% of planes.", "doubts": ["Some of these results are doubtful; see the notes after them."], "rigid_work_of_separation_J_per_m2": {"r2SCAN": 3.52, "PBEsol": 3.62, "RPBE": 3.08, "r2SCAN+rVV10": 3.89}, "relaxed_work_of_separation_J_per_m2": {"r2SCAN": 3.41, "PBEsol": 3.49, "RPBE": 2.96, "r2SCAN+rVV10": 3.78}, "agreement_on_the_lowest_work": "The methods span 0.82 J/m², or 24% of their mean size.", "peak_traction_GPa": {"r2SCAN": 15.1, "PBEsol": 15.3, "RPBE": 13.2, "r2SCAN+rVV10": 15.9}, "agreement_on_the_traction": "The methods span 2.7 GPa, or 18% of their mean size.", "opening_at_the_peak_r2SCAN_ang": 0.99, "Griffith_toughness_r2SCAN_MPa_sqrt_m": [0.63, 0.64], "stiffness_along_the_normal_r2SCAN_GPa": 146, "cut": {"bonds_broken_in_the_cell": "3 Zr–Zr of 3.19 Å, 4 Zr–Zr of 3.25 Å", "outermost_atoms": "1 Zr on both faces", "gap_between_its_atomic_planes_ang": 2.06, "bonds_broken_per_nm2": 36.7, "rigid_work_per_broken_bond_r2SCAN_eV": 0.6}, "perfect_crystal_r2SCAN": {"space_group": "P6_3/mmc (194)", "conventional_cell_to_which_the_indices_refer": {"a_ang": 3.246, "c_ang": 5.153, "gamma": 120.0}, "atoms": [{"element": "Zr", "neighbours_ang": "6 Zr at 3.186, 6 Zr at 3.246"}]}, "rigid_opening_r2SCAN": {"columns": ["opening_ang", "energy_J_per_m2", "traction_GPa", "largest_moment_muB"], "rows": ["0 | 0.0 | 0.01 | –", "0.15 | 0.057 | 7.19 | –", "0.3 | 0.203 | 11.7 | –", "0.45 | 0.398 | 13.7 | –", "0.6 | 0.602 | 14.0 | 0.15", "0.8 | 0.889 | 14.7 | 0.2", "0.99 | 1.172 | 15.1 | 0.2", "1.05 | 1.262 | 15.1 | 0.2", "1.4 | 1.777 | 13.7 | –", "1.9 | 2.386 | 10.6 | –", "2.6 | 2.97 | 6.3 | –", "3.6 | 3.369 | 2.24 | 0.13", "apart | 3.517 | – | 0.23"]}, "starts_on_the_coarser_mesh_r2SCAN": [{"start": "the rigid cut", "work_J_per_m2": 3.48}, {"start": "the rigid cut", "cut": {"bonds_broken_in_the_cell": "5 Zr–Zr of 3.19 Å, 4 Zr–Zr of 3.25 Å", "outermost_atoms": "1 Zr on both faces", "gap_between_its_atomic_planes_ang": 0.41}, "work_J_per_m2": 4.41}, {"start": "a trial of moments", "work_J_per_m2": 3.41, "ended": "as the one given"}, {"start": "a shake of the best", "work_J_per_m2": 3.41}], "relaxed_slab_r2SCAN": {"work_function_eV": 3.96, "moment_muB_per_cell": 2.35, "outermost_atoms_of_either_face": [{"element": "Zr", "depth_ang": 0.0, "moved_outwards_ang": -0.1, "moved_sideways_ang": 0.07, "neighbours_ang": "2 Zr at 3.102, 1 Zr at 3.117, 2 Zr at 3.146, 1 Zr at 3.223, 2 Zr at 3.246", "moment_muB": 0.2}, {"element": "Zr", "depth_ang": 0.37, "moved_outwards_ang": -0.07, "moved_sideways_ang": 0.11, "neighbours_ang": "2 Zr at 3.130, 2 Zr at 3.146, 2 Zr at 3.191, 1 Zr at 3.223, 2 Zr at 3.246", "moment_muB": 0.18}, {"element": "Zr", "depth_ang": 2.32, "moved_outwards_ang": 0.04, "moved_sideways_ang": 0.02, "neighbours_ang": "2 Zr at 3.102, 3 Zr at 3.188, 2 Zr at 3.194, 1 Zr at 3.213, 2 Zr at 3.246, 2 Zr at 3.290", "moment_muB": -0.01}], "structure": {"cell_ang": [[3.246, 0.0, 0.0], [1.623, 5.87, 0.0], [0.0, 0.0, 27.7]], "atoms_ang": ["Zr 0.000 -2.428 6.355", "Zr 0.000 0.773 6.729", "Zr 1.623 -1.164 8.676", "Zr 1.623 1.989 9.113", "Zr 3.246 0.195 11.195", "Zr 3.246 3.355 11.592", "Zr 4.869 1.545 13.654", "Zr 4.869 4.704 14.065", "Zr 6.493 2.894 16.127", "Zr 6.493 6.055 16.524", "Zr 8.116 4.260 18.606", "Zr 8.116 7.414 19.042", "Zr 9.739 5.476 20.990", "Zr 9.739 8.677 21.364"]}}, "notes_on_the_results": {"doubts": ["From either of two starts, a single point for PBEsol's value kept under half the moments of the state that it repeats, so it may be another magnetic state's.", "From either of two starts, a single point for RPBE's value kept under half the moments of the state that it repeats, so it may be another magnetic state's.", "r²SCAN gave the host's atoms at the faces moments of up to 0.23 μB, though the crystal isn't a magnet. It tends to overstate metals' magnetism."]}, "run_times": ["r²SCAN relaxation of the crystal, in VASP (2 atoms): 543 s on 16 vCPUs (AMD EPYC).", "a search of cuts and their faces on the learned potential PET-MAD (14 atoms): 78 s on 16 vCPUs (Intel Xeon).", "r²SCAN relaxation of a slab, in VASP, 3 runs (14 atoms): 1,639 to 2,426 s each on 16 vCPUs (AMD EPYC, Intel Xeon).", "r²SCAN relaxation of a slab, from a shake, in VASP (14 atoms): 3,666 s on 16 vCPUs (AMD EPYC).", "r²SCAN single point of a slab, in VASP, 4 runs (14 atoms): 550 to 4,746 s each on 16 vCPUs (AMD EPYC).", "r²SCAN single point of the closed cell, in VASP (14 atoms): 1,916 s on 16 vCPUs (AMD EPYC).", "r²SCAN single point of a partly opened cut, in VASP, 11 runs (14 atoms): 789 to 9,710 s each on 16 vCPUs (AMD EPYC, Intel Xeon).", "PBEsol relaxation of the crystal, in VASP (2 atoms): 96 s on 16 vCPUs (Intel Xeon).", "PBEsol single point of the closed cell, in VASP (14 atoms): 593 s on 16 vCPUs (AMD EPYC).", "PBEsol single point of a slab, in VASP, 4 runs (14 atoms): 1,282 to 1,921 s each on 16 vCPUs (AMD EPYC, Intel Xeon).", "PBEsol single point of a partly opened cut, in VASP, 2 runs (14 atoms): 1,887 to 2,988 s each on 16 vCPUs (AMD EPYC).", "RPBE relaxation of the crystal, in VASP (2 atoms): 95 s on 16 vCPUs (AMD EPYC).", "RPBE single point of the closed cell, in VASP (14 atoms): 698 s on 16 vCPUs (Intel Xeon).", "RPBE single point of a slab, in VASP, 3 runs (14 atoms): 1,228 to 1,997 s each on 16 vCPUs (AMD EPYC, Intel Xeon).", "RPBE single point of a partly opened cut, in VASP, 2 runs (14 atoms): 3,092 to 3,989 s each on 16 vCPUs (AMD EPYC).", "r²SCAN+rVV10 single point of the closed cell, in VASP (14 atoms): 1,099 s on 16 vCPUs (AMD EPYC).", "r²SCAN+rVV10 single point of a slab, in VASP, 2 runs (14 atoms): 2,349 to 2,803 s each on 16 vCPUs (AMD EPYC).", "r²SCAN+rVV10 single point of a partly opened cut, in VASP (14 atoms): 3,820 s on 16 vCPUs (Intel Xeon).", "a search of faces in a wider cell on the learned potential PET-MAD, 3 runs (28 to 56 atoms): 203 to 773 s each on 16 vCPUs (AMD EPYC).", "r²SCAN phonons and stiffness of the unstrained crystal, in VASP (36 atoms): 6,465 s on 32 vCPUs (AMD EPYC)."]}